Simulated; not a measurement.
{"formula": "Sr2LuWO6", "space_group": "C2/m", "property": "a calculation that gave no result", "of": {"calculation": "magnetocrystalline anisotropy", "settings": {"functional": "r2SCAN", "self-consistent": false}}, "method": {"name": "magnetocrystalline anisotropy, for the crystal as relaxed in r²SCAN+U (U = 3 eV on W)", "program": "dft"}, "notes": ["The remaining notes are on the crystal's structure and ground state.", "The gap in r²SCAN+U may be too narrow, but a U on Mo or W can also open a gap in a crystal that is really a metal.", "The magnetic orders were compared without spin–orbit coupling, which is strong on W, and can change which is lowest.", "r²SCAN+U can choose the wrong magnetic order, or give one to a crystal that really has none.", "A U can give moments to a compound with one d electron that really has none, as it does the metal SrVO₃, and VO₂, whose ions really pair."], "caution": "The crystal's structure or ground state is in some doubt; see the notes after the results.", "structure": {"cell": {"a": 9.905, "b": 5.827, "c": 5.848, "beta": 125.82}, "sites": [["Sr", "4i", 0.2484, 0, 0.7349], ["Lu", "2a", 0, 0, 0], ["W", "2d", 0, 0.5, 0.5], ["O", "4i", 0.2686, 0, 0.1885], ["O", "8j", 0.0449, 0.2587, 0.3054]], "relaxed_in": "r²SCAN+U (U = 3 eV on W)", "starting_structure": "a calculated one, made by putting other elements into a structure from the Materials Project or the Crystallography Open Database and relaxing it with the learned potential PET-OMat"}, "ground_state": {"method": "r²SCAN+U", "program": "dft", "energy_above_hull_meV_per_atom": 2, "magnetic_order": "antiferromagnetic"}, "notes_on_the_results": {"notes": ["The anisotropy is not settled, since second variation couldn't be solved, and self-consistent runs alone aren't made for an order of so low a symmetry. The finest k-mesh has 168 points, with a smearing of 0.1 eV.", "The remaining notes are on the crystal's structure and ground state.", "The lowest calculated mixture of competing phases rests on the fitted energy of W, with which that metal's compounds are usually off by 0.1 eV for each of its atoms, and seldom by over 0.3. Alloys and other metal-rich compounds of W are left out in r²SCAN+U, and one of them might lower the mixture."]}, "run_times": {"this_calculation": ["r²SCAN single point with force-theorem magnetic anisotropy, stopped by an error (20 atoms, 32 k-points, spin-polarised): 60 s on 16 vCPUs (Intel Xeon).", "r²SCAN single point, 2 runs (20 atoms, spin-polarised): 29 s (32 k-points) and 2.5 min (168 k-points) on 16 vCPUs (Intel Xeon).", "pymatgen, Ewald sums of magnetic dipoles: 1 s on 4 vCPUs (Intel Xeon).", "Together these used 64 vCPU-minutes."]}}